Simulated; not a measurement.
{"formula": "MgMnP", "space_group": "P4/nmm", "property": "orbital make-up of the electronic states", "method": {"name": "r²SCAN, with Löwdin's projections of the states", "program": "our DFT code", "known_error": "In our tests on 61 crystals, our DFT code and VASP agreed within 0.05 eV on a centre and 1 point on a share nine times in ten, but another choice of orbitals often changes a share by 10 to 60% of itself, and typically moves a centre by 0.1 eV, or by 0.3 for an early metal's d and 0.7 for a metal's p."}, "notes": ["Our DFT code projects the states on free atoms' orbitals, made orthogonal by Löwdin's method, and our own script averages over energy, so counts and shares are approximate.", "A shell's centre is the mean energy of the middle 80% of its filled states, over all its element's atoms, and its marks are the means around their 10% and 90% points. Its count includes its share of the bonds, so a formally empty shell has one too.", "Energies are from the Fermi level, and states are counted down to −12 eV, or −17 for P 3p. A shell may have gaps between its marks, so its centre is a mean and needn't be a level. Weight in a distant band can pull a mark far out, and the centre too.", "Densities of states are of both spins, and are converged to about 5%, except beside narrow peaks and in dips. Those at the Fermi level are averaged over about 0.1 eV, so beside a steep edge they take in its tail.", "The rest of the states lies in shells that aren't named, such as most elements' outer s, or in no orbital, as between the atoms. Most metals' empty p shells aren't projected on, so their neighbours' counts and shares take in part of that weight.", "The remaining notes are on the crystal's structure and ground state.", "A non-collinear magnetic order, of which none was calculated, may be lower.", "r²SCAN can give a metal moments that are too large, or that the real one lacks, and can choose the wrong order.", "r²SCAN's large moments on Mn made several metals' volumes over 5% too large in our tests."], "caution": "The crystal's structure or ground state is in some doubt; see the notes after the results.", "structure": {"origin_choice": 2, "cell": {"a": 3.839, "c": 6.283}, "sites": [["Mg", "2c", 0.25, 0.25, 0.3401], ["Mn", "2a", 0.75, 0.25, 0], ["P", "2c", 0.25, 0.25, 0.754]], "relaxed_in": "r²SCAN", "starting_structure": "a calculated one from the Alexandria database"}, "values": {"filled_shells": {"Mn 3d": {"electrons_per_atom": 5.9, "centre_eV": -2.85, "lower_mark_eV": -5.1, "upper_mark_eV": -0.9}, "P 3p": {"electrons_per_atom": 4.5, "centre_eV": -4.57, "lower_mark_eV": -6.6, "upper_mark_eV": -1.9}}, "states_at_the_fermi_level_per_eV_per_atom": 0.39, "mean_states_per_eV_per_atom_in_ranges_from_the_fermi_level": {"−1.5 to 0 eV": 0.39, "−0.3 to 0 eV": 0.36, "0 to 0.3 eV": 0.38, "0 to 1.5 eV": 0.51}, "shares_at_the_fermi_level_percent": {"Mn 3d": 63, "P 3p": 16, "the rest": 21}, "states_at_the_fermi_level_per_eV_per_atom_of_its_element": {"Mn 3d": 0.73, "P 3p": 0.19}}, "ground_state": {"method": "r²SCAN", "program": "our DFT code", "energy_above_hull_meV_per_atom": 67, "magnetic_order": "antiferromagnetic"}, "notes_on_the_results": {"notes": ["Within 1.5 eV of the Fermi level the density of states, per eV and atom and averaged over about 0.1 eV, is highest (0.77) at the upper end of that range. Within 1.5 eV of the Fermi level it is lowest (0.24) at −0.40 eV.", "The remaining notes are on the crystal's structure and ground state.", "In its magnetic order, a distortion strains the crystal by up to 1.8% and shifts atoms by up to 0.05 Å, which is averaged out in the structure that is given."]}, "run_times": {"this_property": ["Our DFT code, r²SCAN single point with density of states (12 atoms, 324 k-points, 1,700-point k-mesh for the density of states, spin-polarised): 76 s on 16 vCPUs (Intel Xeon)."]}}